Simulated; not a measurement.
{"material": "amorphous Sc₀.₈Hf₀.₂O₀.₉₇N₀.₄₂ on 4H-SiC", "family": "amorphous insulators on GaN and silicon carbide", "design": {"channel": "4H-SiC", "host": "Sc", "guest": "Hf", "share": 0.2, "nitrogen": 0.3}, "what": "one cell of amorphous Sc₀.₈Hf₀.₂O₀.₉₇N₀.₄₂", "formula": "Hf9Sc36N18O45", "method": "Quenched from the melt with the learned potential PET-MAD, which also gave the vibrations, and relaxed with its cell in r²SCAN (our DFT code). The gap with vibrations is from one snapshot, so its difference from the gap at rest is noisy. A gap is at Γ. It passes over one filled level for every 20 anions, and up to as many empty ones that are spread over fewer than ten atoms. The optical permittivity is from r²SCAN in VASP.", "check_against_measurements": {"summary": "Barriers for holes were compared with 18 photoemission values from three groups, mostly of simple oxides on GaN. A change of insulator within one group's values was 0.63 eV off, against 1.03 eV for predicting no change, but among the metal oxides alone it was hardly better than predicting no change. Barriers for electrons failed the same check (1.6 eV off, no better than no change), and oxynitrides, the interface's own dipole and the other properties are unchecked.", "properties": {"barrier for holes": {"bar": "missed, with an error in a change of 0.63 eV, where 0.5 was allowed and predicting no change gives 1.03", "least_change_taken_as_resolved": "0.65 eV"}}, "failed": {"barrier for electrons": "an error in a change of 1.63 eV, against a bar of 0.50 and 1.60 for predicting no change"}}, "known_limit": "Against 12 measured cases on GaN and SiC, ten of this method's conduction edges were within about 0.8 eV, as often high as low. MgO's was about 3 eV too low, and that of an oxide of Al and Ti 1.5 eV too high. So a change in the barrier for electrons between insulators was no better than predicting none.", "caveats": ["By our own rule, a cell is partly crystallised if its cations' strongest Bragg peak is over half a perfect crystal's. Glassy ones have 0.15 to 0.4 of it, and some lie between.", "The hybrid's gaps of these glasses can miss those of real films by about 2 eV either way. Silica's is 9.9 eV against a measured 8.9 (Afanas'ev and Stesmans, 2000), and MgO's barriers on GaN are 2.3 eV for holes and 0.1 for electrons, against a measured 1.2 and 2.8 (Supardan and colleagues, 2019)."], "quench_ps": 13.8, "partly_crystallised": true, "gap_ev": {"r2scan": 2.689, "hse06": 3.584, "dielectric_dependent_pbe0": 3.842, "dielectric_dependent_pbe0_with_vibrations": 3.546}, "cations": {"Hf": {"anions_around": 6.222, "median_bond_angstrom": 2.137}, "Sc": {"anions_around": 6.111, "median_bond_angstrom": 2.161}}, "largest_force_left_ev_angstrom": 0.042, "structure_from_learned_potential": {"lattice_angstrom": [[11.008, 0.0, 0.0], [0.0, 11.008, 0.0], [0.0, 0.0, 11.008]], "sites_fractional": [["N", 0.8713, 0.9267, 0.5479], ["O", 0.4876, 0.6317, 0.9155], ["Hf", 0.7117, 0.8413, 0.1447], ["O", 0.2613, 0.3378, 0.947], ["O", 0.3145, 0.8039, 0.8547], ["Sc", 0.111, 0.3116, 0.5155], ["O", 0.4688, 0.4858, 0.107], ["Sc", 0.9055, 0.4988, 0.4156], ["N", 0.0381, 0.5838, 0.8167], ["Sc", 0.3817, 0.5372, 0.4565], ["N", 0.2921, 0.5406, 0.7737], ["Sc", 0.3854, 0.472, 0.9285], ["N", 0.6155, 0.8561, 0.9851], ["Sc", 0.4281, 0.6843, 0.0873], ["O", 0.3846, 0.9182, 0.6493], ["Sc", 0.091, 0.1452, 0.7326], ["O", 0.8684, 0.2901, 0.1906], ["Sc", 0.6381, 0.5366, 0.5925], ["Sc", 0.5498, 0.1648, 0.8255], ["O", 0.4876, 0.1878, 0.6572], ["O", 0.4019, 0.0759, 0.9098], ["O", 0.0576, 0.8191, 0.894], ["Sc", 0.3739, 0.3457, 0.6844], ["Sc", 0.4434, 0.7734, 0.339], ["Sc", 0.7428, 0.9883, 0.3821], ["Sc", 0.6471, 0.7013, 0.8797], ["N", 0.1327, 0.9791, 0.6457], ["O", 0.0173, 0.631, 0.352], ["Sc", 0.8782, 0.3505, 0.6802], ["N", 0.8638, 0.0734, 0.0449], ["Sc", 0.2283, 0.9251, 0.232], ["Sc", 0.0221, 0.9523, 0.0253], ["Sc", 0.1893, 0.6814, 0.9014], ["Hf", 0.3288, 0.2004, 0.3144], ["Hf", 0.843, 0.4612, 0.1123], ["O", 0.7544, 0.5875, 0.9833], ["O", 0.5459, 0.6301, 0.4384], ["N", 0.7582, 0.5108, 0.2768], ["O", 0.7638, 0.4978, 0.7356], ["Hf", 0.0336, 0.2129, 0.2228], ["N", 0.2995, 0.686, 0.5649], ["N", 0.6557, 0.9859, 0.7304], ["Sc", 0.7284, 0.1614, 0.1406], ["Hf", 0.168, 0.5748, 0.6398], ["O", 0.8263, 0.7671, 0.7791], ["O", 0.1595, 0.1602, 0.3958], ["O", 0.6344, 0.1066, 0.9798], ["Hf", 0.0167, 0.0477, 0.4774], ["Hf", 0.9529, 0.7788, 0.4395], ["O", 0.2342, 0.4459, 0.5243], ["Sc", 0.3129, 0.4641, 0.1919], ["O", 0.5097, 0.3513, 0.8442], ["N", 0.905, 0.0944, 0.3338], ["Sc", 0.4086, 0.7038, 0.7254], ["O", 0.8681, 0.382, 0.9444], ["O", 0.1272, 0.0606, 0.1533], ["N", 0.2553, 0.5864, 0.0471], ["O", 0.748, 0.246, 0.7792], ["Sc", 0.9923, 0.8842, 0.7286], ["Sc", 0.29, 0.971, 0.8016], ["O", 0.8126, 0.8119, 0.3118], ["Sc", 0.5642, 0.2727, 0.4824], ["O", 0.6518, 0.2614, 0.3086], ["N", 0.6469, 0.9968, 0.211], ["Sc", 0.6965, 0.6643, 0.3508], ["O", 0.0944, 0.8874, 0.3969], ["Sc", 0.2365, 0.1764, 0.0229], ["Sc", 0.2402, 0.8617, 0.5352], ["N", 0.4942, 0.4255, 0.5694], ["O", 0.3846, 0.8562, 0.1494], ["O", 0.1122, 0.8193, 0.1388], ["O", 0.3662, 0.1106, 0.1639], ["O", 0.0362, 0.7268, 0.603], ["Sc", 0.9043, 0.6164, 0.691], ["O", 0.422, 0.365, 0.3236], ["Sc", 0.5061, 0.0233, 0.5677], ["Hf", 0.7026, 0.8346, 0.6341], ["O", 0.0215, 0.3045, 0.7976], ["Sc", 0.5942, 0.4116, 0.2225], ["N", 0.9586, 0.1967, 0.5811], ["Sc", 0.495, 0.9952, 0.066], ["O", 0.8071, 0.654, 0.5133], ["O", 0.9961, 0.473, 0.5872], ["N", 0.998, 0.5593, 0.0804], ["O", 0.2076, 0.3073, 0.2148], ["Sc", 0.7999, 0.0952, 0.6604], ["O", 0.6959, 0.1312, 0.5018], ["O", 0.2231, 0.2432, 0.651], ["Sc", 0.1245, 0.6495, 0.1892], ["O", 0.7657, 0.3873, 0.5168], ["O", 0.6733, 0.3513, 0.0716], ["O", 0.6092, 0.8842, 0.4792], ["N", 0.9118, 0.0377, 0.8057], ["Sc", 0.9174, 0.206, 0.9271], ["O", 0.5848, 0.7227, 0.2141], ["N", 0.5945, 0.6963, 0.6938], ["Hf", 0.7585, 0.9757, 0.9126], ["O", 0.1536, 0.0661, 0.8996], ["O", 0.3349, 0.9106, 0.3865], ["Sc", 0.82, 0.2531, 0.3931], ["O", 0.0576, 0.2609, 0.0407], ["O", 0.4457, 0.1392, 0.4354], ["N", 0.3276, 0.6291, 0.2852], ["Sc", 0.0827, 0.4242, 0.9351], ["O", 0.8594, 0.839, 0.0264], ["Sc", 0.6931, 0.4049, 0.8887], ["Sc", 0.9265, 0.6799, 0.9529], ["O", 0.9951, 0.3473, 0.3681]]}, "structure_after_r2scan": {"lattice_angstrom": [[10.889, 0.09, -0.104], [0.09, 11.086, -0.088], [-0.104, -0.088, 11.023]], "sites_fractional": [["N", 0.871, 0.9271, 0.5482], ["O", 0.4984, 0.62, 0.9084], ["Hf", 0.7129, 0.8334, 0.1406], ["O", 0.2679, 0.3535, 0.9908], ["O", 0.3257, 0.7975, 0.8566], ["Sc", 0.1123, 0.3061, 0.5151], ["O", 0.4686, 0.4957, 0.1077], ["Sc", 0.9045, 0.4984, 0.4173], ["N", 0.0348, 0.5832, 0.8248], ["Sc", 0.3778, 0.5315, 0.4482], ["N", 0.2928, 0.531, 0.7734], ["Sc", 0.3927, 0.4685, 0.926], ["N", 0.6126, 0.8539, 0.9815], ["Sc", 0.4287, 0.6879, 0.076], ["O", 0.3826, 0.9181, 0.6505], ["Sc", 0.0918, 0.1449, 0.7331], ["O", 0.8671, 0.2944, 0.1877], ["Sc", 0.6408, 0.536, 0.5878], ["Sc", 0.5426, 0.1509, 0.8188], ["O", 0.4882, 0.1854, 0.6477], ["O", 0.4001, 0.072, 0.9063], ["O", 0.0641, 0.8231, 0.8936], ["Sc", 0.3755, 0.3461, 0.6769], ["Sc", 0.4369, 0.7654, 0.3333], ["Sc", 0.7425, 0.9874, 0.3783], ["Sc", 0.6545, 0.6995, 0.8757], ["N", 0.1324, 0.9761, 0.6481], ["O", 0.0181, 0.6278, 0.3577], ["Sc", 0.8811, 0.3519, 0.6801], ["N", 0.8707, 0.0807, 0.0453], ["Sc", 0.2233, 0.9229, 0.2389], ["Sc", 0.027, 0.9586, 0.0236], ["Sc", 0.193, 0.6823, 0.8957], ["Hf", 0.3275, 0.2081, 0.3079], ["Hf", 0.8408, 0.4681, 0.1128], ["O", 0.7643, 0.6084, 0.9994], ["O", 0.5401, 0.6258, 0.4318], ["N", 0.7572, 0.5126, 0.2797], ["O", 0.761, 0.5003, 0.742], ["Hf", 0.0306, 0.2136, 0.2214], ["N", 0.2969, 0.6785, 0.5683], ["N", 0.6542, 0.9894, 0.7299], ["Sc", 0.7298, 0.1637, 0.1391], ["Hf", 0.168, 0.5685, 0.6382], ["O", 0.8253, 0.7719, 0.7815], ["O", 0.1599, 0.1552, 0.3964], ["O", 0.6349, 0.1078, 0.9773], ["Hf", 0.0187, 0.0455, 0.4754], ["Hf", 0.9512, 0.7757, 0.4444], ["O", 0.2379, 0.4375, 0.5267], ["Sc", 0.3056, 0.4608, 0.1739], ["O", 0.5023, 0.3408, 0.8393], ["N", 0.9037, 0.093, 0.3318], ["Sc", 0.4122, 0.6925, 0.7266], ["O", 0.867, 0.3874, 0.9456], ["O", 0.1368, 0.0632, 0.1535], ["N", 0.2566, 0.5989, 0.0423], ["O", 0.751, 0.2477, 0.7777], ["Sc", 0.9912, 0.885, 0.7288], ["Sc", 0.2876, 0.9624, 0.803], ["O", 0.8116, 0.8088, 0.3127], ["Sc", 0.5659, 0.2695, 0.481], ["O", 0.652, 0.2622, 0.3055], ["N", 0.6529, 0.9931, 0.2025], ["Sc", 0.6928, 0.6672, 0.3517], ["O", 0.0935, 0.8822, 0.3996], ["Sc", 0.239, 0.1775, 0.0242], ["Sc", 0.24, 0.8551, 0.5381], ["N", 0.4968, 0.4257, 0.5663], ["O", 0.3801, 0.8603, 0.1512], ["O", 0.104, 0.8221, 0.145], ["O", 0.3761, 0.1268, 0.1568], ["O", 0.0345, 0.7236, 0.6093], ["Sc", 0.9024, 0.6175, 0.6984], ["O", 0.419, 0.3701, 0.3163], ["Sc", 0.4923, 0.0192, 0.554], ["Hf", 0.6993, 0.837, 0.6324], ["O", 0.0244, 0.3052, 0.8015], ["Sc", 0.5931, 0.4148, 0.2219], ["N", 0.9583, 0.1956, 0.5817], ["Sc", 0.4963, 0.9947, 0.0667], ["O", 0.8053, 0.6546, 0.5146], ["O", 0.996, 0.4713, 0.5908], ["N", 0.0026, 0.5556, 0.0876], ["O", 0.1962, 0.3146, 0.2267], ["Sc", 0.7975, 0.0968, 0.6606], ["O", 0.6983, 0.1315, 0.4981], ["O", 0.2233, 0.2397, 0.6547], ["Sc", 0.1268, 0.6543, 0.1979], ["O", 0.7661, 0.3885, 0.5189], ["O", 0.6697, 0.3583, 0.0666], ["O", 0.6082, 0.885, 0.4753], ["N", 0.9112, 0.0388, 0.8074], ["Sc", 0.9184, 0.2104, 0.9266], ["O", 0.5812, 0.7231, 0.2116], ["N", 0.5957, 0.6982, 0.6886], ["Hf", 0.7611, 0.9772, 0.9147], ["O", 0.1539, 0.0686, 0.9003], ["O", 0.3377, 0.9073, 0.3945], ["Sc", 0.8207, 0.2509, 0.3962], ["O", 0.0598, 0.2601, 0.0409], ["O", 0.4449, 0.1411, 0.4262], ["N", 0.3144, 0.6291, 0.2844], ["Sc", 0.0803, 0.4293, 0.9432], ["O", 0.8627, 0.8482, 0.0274], ["Sc", 0.689, 0.3934, 0.8817], ["Sc", 0.9347, 0.6851, 0.9637], ["O", 0.9905, 0.3432, 0.3724]]}, "run_times": ["r²SCAN and HSE06 on the channel's crystal in our DFT code (8 atoms): 8 s on 16 vCPUs (Intel Xeon).", "melt, quench and vibrations of the glass with PET-MAD, 6 runs (108 atoms): 2,408 to 2,634 s each on 4 vCPUs (AMD EPYC).", "r²SCAN relaxation of the glass in our DFT code, 6 runs (108 atoms): 141 to 723 s each on 16 vCPUs (AMD EPYC, Intel Xeon).", "levels of the glass in our DFT code, once with HSE06 and twice with dielectric-dependent PBE0, 6 runs (108 atoms): 315 to 1,422 s each on 16 vCPUs (AMD EPYC, Intel Xeon).", "melt and quench of the insulator on the channel with PET-MAD, 10 runs (286 atoms): 1,500 to 2,604 s each on 16 vCPUs (AMD EPYC).", "r²SCAN relaxation of the stack in our DFT code, 10 runs (382 atoms): 247 to 513 s each on 16 vCPUs (AMD EPYC, Intel Xeon)."]}